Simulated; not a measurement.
{"title": "O in place of N, by its depth in GaN(10-10)", "sort": "surface segregation", "process": "epitaxy on GaN from the vapour, or its doping, pretreatment or contamination", "equation": "O (deep) + N (shallow) → O (shallow) + N (deep)", "surface": "GaN(10-10): the unreconstructed m-plane. It is clean.", "series": [{"series": "surface segregation, as the dopant changes (its sublattice: anion sites; crystal: GaN; face: (10-10); cover: none)", "what_changes": "the dopant", "here": "O"}, {"series": "surface segregation, as the face changes (dopant: O; its sublattice: anion sites; crystal: GaN; cover: none)", "what_changes": "the face", "here": "(10-10)"}, {"series": "surface segregation, as the crystal changes (dopant: O; its sublattice: anion sites; face: (10-10); cover: none)", "what_changes": "the crystal", "here": "GaN"}, {"series": "surface segregation, as the strain changes (dopant: O; its sublattice: anion sites; crystal: GaN; face: (10-10); cover: none)", "what_changes": "the strain", "here": "none"}], "method": {"slab": "The slab has 10 atomic layers, and was built at the bulk's r²SCAN+rVV10 lattice constants. Its lowest two layers are held, as is the underside's ending of H. The top's reconstruction and cover were chosen, and weren't tested against others. The dopant was relaxed from the lattice's sites, and from those with four neighbours in the lattice also with one bond stretched. No other form, such as an interstitial, was searched for. For this record DFT relaxed all but the 48 held atoms of the slab's 176 (Ga₈₀N₇₉H₁₆O), in a periodic cell of 12.71 by 10.35 Å at 90° (1.32 nm²) that is 27.5 Å high.", "dft": "Plane-wave PAW DFT in our DFT code, with a cutoff of 540 eV (around which the plane waves fade out), a 2×2 mesh of k-points shifted from Γ by 0.5 and 0.5 of a step, Gaussian smearing of 0.02 eV and a dipole correction. Structures were converged on r²SCAN+rVV10's own forces, to 0.03 eV/Å unless a doubt says otherwise, by our optimiser, in which a learned potential only chooses the next point. Each energy is then a single point with a search for lower electronic states, magnetic ones included. The values in HSE06-D3(BJ), rev-vdW-DF2, RPBE and ωB97M-V are such single points on r²SCAN+rVV10's structures, and not those methods' own minima or saddles. RPBE has no dispersion term, so can put a state that dispersion binds, as it does a large adsorbed molecule, far too high. The values on a finer k-mesh are single points on the same structures.", "search": "Each slab was relaxed by DFT from the built lattice, with no search for rebuilt forms, so a lower form may exist.", "warnings": "The optimiser's points go through the program's interface for dynamics, which can warn of a trajectory's energy whenever the search jumps to an unrelated structure. A real change of electronic state at a given structure shows against its single point, and is then listed as a doubt."}, "known_errors": ["This sort of step missed our check against measurements. Against 6 measured segregation enthalpies on Si(001) and Ge(001), r²SCAN+rVV10 was off by 0.29 eV on average (53% of their mean size), and too low in 4. On the same structures the error was 0.30 eV (53%) in HSE06-D3(BJ), 0.26 eV (47%) in rev-vdW-DF2, 0.28 eV (51%) in RPBE. Of 9 differences over 0.3 eV between those cases, r²SCAN+rVV10 had the right sign in 8, and was off by 0.39 eV (72%) on average. The references are all one laboratory's, from growth that may not have reached equilibrium, and no compound was checked.", "On our structures, mostly of non-metals, VASP's single points repeated 133 of r²SCAN+rVV10's barriers to 0.008 eV on average (1% of their mean size), and 159 reaction energies to 0.012 eV (1%). A finer k-mesh moved such values by under 0.01 eV on average (under 1%), and by 0.17 eV at most.", "Segregation energies can depend more on the k-mesh than that average, where the dopant gives a carrier. A dopant can also give its carrier to the surface's own states, and its energy then needn't have levelled off by the deep reference's layer.", "Energies are electronic ones, extrapolated to no smearing, with no zero-point, thermal or entropy terms and no spin–orbit coupling. They hold for this slab and coverage, and the slab's size wasn't varied for this case."], "doubts": ["Some of these results are doubtful; see the notes after them."], "values": [{"quantity": "segregation energy to the top atomic layer", "definition": "The neutral slab's energy with the O atom there, less that with it in the sixth atomic layer, so it's negative where the shallower site is favoured. There is one O atom to 132 Å² of the face, so neither state is the dilute bulk's. A state whose carrier was spread out was also relaxed from the structure and moments of one in which it's trapped.", "eV": {"r²SCAN+rVV10": -1.82, "HSE06-D3(BJ)": -1.96, "rev-vdW-DF2": -1.64, "RPBE": -1.62, "r²SCAN+rVV10 on a finer k-mesh": -1.81}, "agreement": "The slab's 3 methods with dispersion agree on the sign, and span 0.32 eV, or 18% of r²SCAN+rVV10's value. RPBE, without dispersion, has the same sign as r²SCAN+rVV10."}, {"quantity": "segregation energy to the second atomic layer", "definition": "As for the value before, at this site.", "eV": {"r²SCAN+rVV10": -0.5, "HSE06-D3(BJ)": -0.57, "rev-vdW-DF2": -0.44, "RPBE": -0.42, "r²SCAN+rVV10 on a finer k-mesh": -0.49}, "agreement": "The slab's 3 methods with dispersion agree on the sign, and span 0.13 eV, or 26% of r²SCAN+rVV10's value. RPBE, without dispersion, has the same sign as r²SCAN+rVV10."}, {"quantity": "segregation energy to the third atomic layer", "definition": "As for the value before, at this site.", "eV": {"r²SCAN+rVV10": -0.66, "HSE06-D3(BJ)": -0.71, "rev-vdW-DF2": -0.6, "RPBE": -0.61, "r²SCAN+rVV10 on a finer k-mesh": -0.66}, "agreement": "The slab's 3 methods with dispersion agree on the sign, and span 0.11 eV, or 17% of r²SCAN+rVV10's value. RPBE, without dispersion, has the same sign as r²SCAN+rVV10."}, {"quantity": "segregation energy to the fourth atomic layer", "definition": "As for the value before, at this site.", "eV": {"r²SCAN+rVV10": -0.18, "HSE06-D3(BJ)": -0.2, "rev-vdW-DF2": -0.16, "RPBE": -0.16, "r²SCAN+rVV10 on a finer k-mesh": -0.17}, "agreement": "The slab's 3 methods with dispersion agree on the sign, and span 0.04 eV, or 22% of r²SCAN+rVV10's value. RPBE, without dispersion, has the same sign as r²SCAN+rVV10."}], "states": {"about": "All of these are r²SCAN+rVV10's, unless a key names another method. An atom's number is its place in the cell, and a bonded neighbour is any atom within about 1.3 times the sum of the covalent radii, which at a saddle can be a mere contact. Atoms' moments are Hirshfeld's. A slab's gap and edges are those of the whole thin slab at its k-points, surface states and underside included, so they aren't the material's own. Those points omit Γ, so they can overstate even the slab's gap, and serve only to compare states. The dipole is the whole cell's, and is positive where its positive end is on top.", "each": [{"state": "O in the top atomic layer", "formula": "Ga₈₀N₇₉H₁₆O", "forms_relaxed_by_dft": 1, "bonded_neighbours_Å": {"O6": "Ga26 1.88, Ga27 1.88, Ga2 1.94"}, "bader_charges_e": {"O6": -1.33}, "moments_muB": {"cell": 1.0, "Ga2": 0.61}, "gap_eV": {"r²SCAN+rVV10": 1.37, "HSE06-D3(BJ)": 1.9}, "band_edges_from_the_vacuum_eV": {"r²SCAN+rVV10": {"highest_filled": -4.84, "lowest_empty": -3.47}, "HSE06-D3(BJ)": {"highest_filled": -4.98, "lowest_empty": -3.08}}, "dipole_e_Å": 0.09, "positions_Å": "Ga2 4.77 2.57 19.54; O6 4.77 4.48 19.20; Ga26 3.14 5.13 18.50; Ga27 6.39 5.13 18.50"}, {"state": "O in the second atomic layer", "formula": "Ga₈₀N₇₉H₁₆O", "forms_relaxed_by_dft": 2, "bonded_neighbours_Å": {"O22": "Ga2 1.90, Ga18 1.98, Ga34 1.99, Ga1 2.25"}, "bader_charges_e": {"O22": -1.34}, "moments_muB": {"cell": 1.0, "Ga1": 0.55, "N5": 0.11}, "gap_eV": {"r²SCAN+rVV10": 1.13, "HSE06-D3(BJ)": 1.65}, "band_edges_from_the_vacuum_eV": {"r²SCAN+rVV10": {"highest_filled": -4.81, "lowest_empty": -3.68}, "HSE06-D3(BJ)": {"highest_filled": -4.95, "lowest_empty": -3.3}}, "dipole_e_Å": 0.03, "positions_Å": "Ga1 1.51 2.67 19.63; Ga2 4.79 2.71 19.15; Ga18 3.17 -0.08 18.57; O22 3.24 1.90 18.41; Ga34 3.16 2.61 16.56"}, {"state": "O in the third atomic layer", "formula": "Ga₈₀N₇₉H₁₆O", "forms_relaxed_by_dft": 2, "bonded_neighbours_Å": {"O38": "Ga58 1.94, Ga57 1.95, Ga34 1.97"}, "bader_charges_e": {"O38": -1.35}, "moments_muB": {"cell": 1.0, "Ga1": 0.54}, "gap_eV": {"r²SCAN+rVV10": 0.78, "HSE06-D3(BJ)": 1.22}, "band_edges_from_the_vacuum_eV": {"r²SCAN+rVV10": {"highest_filled": -4.3, "lowest_empty": -3.52}, "HSE06-D3(BJ)": {"highest_filled": -4.34, "lowest_empty": -3.13}}, "dipole_e_Å": -0.07, "positions_Å": "Ga34 3.15 2.52 16.65; O38 3.18 4.49 16.55; Ga57 1.54 5.15 15.72; Ga58 4.81 5.15 15.72"}, {"state": "O in the fourth atomic layer", "formula": "Ga₈₀N₇₉H₁₆O", "forms_relaxed_by_dft": 2, "bonded_neighbours_Å": {"O54": "Ga66 2.01, Ga35 2.01, Ga34 2.01, Ga50 2.04"}, "bader_charges_e": {"O54": -1.35}, "moments_muB": {"cell": 1.0, "Ga2": 0.52}, "gap_eV": {"r²SCAN+rVV10": 0.68, "HSE06-D3(BJ)": 1.11}, "band_edges_from_the_vacuum_eV": {"r²SCAN+rVV10": {"highest_filled": -4.32, "lowest_empty": -3.64}, "HSE06-D3(BJ)": {"highest_filled": -4.35, "lowest_empty": -3.25}}, "dipole_e_Å": -0.2, "positions_Å": "Ga34 3.14 2.60 16.70; Ga35 6.39 2.60 16.70; Ga50 4.77 -0.12 15.76; O54 4.77 1.92 15.72; Ga66 4.77 2.60 13.83"}, {"state": "O in the sixth atomic layer", "formula": "Ga₈₀N₇₉H₁₆O", "forms_relaxed_by_dft": 3, "bonded_neighbours_Å": {"O86": "Ga98 2.00, Ga65 2.03, Ga82 2.03, Ga66 2.04"}, "bader_charges_e": {"O86": -1.35}, "moments_muB": {"cell": 1.0, "Ga2": 0.5}, "gap_eV": {"r²SCAN+rVV10": 0.53, "HSE06-D3(BJ)": 0.9}, "band_edges_from_the_vacuum_eV": {"r²SCAN+rVV10": {"highest_filled": -4.23, "lowest_empty": -3.7}, "HSE06-D3(BJ)": {"highest_filled": -4.23, "lowest_empty": -3.32}}, "dipole_e_Å": -0.45, "positions_Å": "Ga65 1.52 2.59 13.95; Ga66 4.84 2.59 13.95; Ga82 3.18 -0.11 13.00; O86 3.18 1.92 12.97; Ga98 3.18 2.59 11.09"}]}, "notes_on_the_results": {"doubts": ["In the state “O in the third atomic layer”, Ga26–O38 has opened to 2.40 Å, so the dopant doesn't have all of that site's bonds.", "In the deep reference an unpaired carrier is trapped on Ga2, 6.8 Å from the dopant. So that is no neutral dopant in the bulk, and each value depends on the reference's depth, through the two charges' attraction."]}, "run_times": ["r²SCAN+rVV10 relaxation in our DFT code, with the learned potential PET-MAD choosing the steps, 10 runs (176 atoms): 451 to 1,764 s each on 32 vCPUs (AMD EPYC, Intel Xeon).", "r²SCAN+rVV10 single point in our DFT code, with a search for lower electronic states, 10 runs (176 atoms): 177 to 477 s each on 32 vCPUs (AMD EPYC, Intel Xeon).", "rev-vdW-DF2 single point in our DFT code, with a search for lower electronic states, 5 runs (176 atoms): 212 to 471 s each on 32 vCPUs (AMD EPYC, Intel Xeon).", "RPBE single point in our DFT code, with a search for lower electronic states, 5 runs (176 atoms): 144 to 512 s each on 32 vCPUs (AMD EPYC, Intel Xeon).", "HSE06-D3(BJ) single point in our DFT code, with a search for lower electronic states, 3 runs (176 atoms): 37 to 42 s each on one H200.", "ωB97M-V single point in our DFT code, with a search for lower electronic states (176 atoms): 115 s on one H100.", "r²SCAN+rVV10 single point in our DFT code, with a search for lower electronic states, 5 runs (176 atoms): 603 to 1,294 s each on 60 vCPUs (AMD EPYC).", "HSE06-D3(BJ) single point in our DFT code, with a search for lower electronic states, 2 runs (176 atoms): 39 to 42 s each on one H100."]}